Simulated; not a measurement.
{"formula": "Cu2FeCl6", "space_group": "Ima2", "property": "a calculation that gave no result", "of": {"calculation": "a fit to the energies of spin orders", "settings": {"transition": "Néel"}}, "method": {"name": "a fit to the energies of spin orders, for the crystal as relaxed in r²SCAN+U+rVV10 (U = 3 eV on Cu and 2.5 eV on Fe)", "program": "The DFT code for the ground state"}, "notes": ["The remaining notes are on the crystal's structure and ground state.", "In our tests on five chlorides and bromides, the gap in r²SCAN with a U was up to 1.5 eV too narrow.", "r²SCAN+U+rVV10 can choose the wrong magnetic order, or give one to a crystal that really has none.", "Where Cu is beyond divalent, the gap and the moments can be false: r²SCAN with a U gave both to LaCuO₃, whose films are paramagnetic metals (Wang et al., arXiv:2504.07369, 2025)."], "structure": {"cell": {"a": 12.207, "b": 5.9, "c": 11.967}, "sites": [["Cu", "4b", 0.25, 0.0376, 0], ["Cu", "4b", 0.25, 0.6167, 0.1044], ["Fe", "4a", 0, 0, 0.7942], ["Cl", "4b", 0.25, 0.246, 0.1515], ["Cl", "4b", 0.25, 0.7045, 0.9236], ["Cl", "8c", 0.0864, 0.748, 0.1855], ["Cl", "8c", 0.0978, 0.217, 0.9086]], "relaxed_in": "r²SCAN+U+rVV10 (U = 3 eV on Cu and 2.5 eV on Fe)", "starting_structure": "a calculated one from the Alexandria database"}, "ground_state": {"method": "r²SCAN+U+rVV10", "program": "dft", "energy_above_hull_meV_per_atom": 89, "magnetic_order": "antiferromagnetic"}, "notes_on_the_results": {"notes": ["The calculation in r²SCAN+U+rVV10 (U = 3 eV on Cu and 2.5 eV on Fe) gave no ordering temperature. The couplings were to be fitted to the energies of collinear orders. 12 runs were made, in cells of up to 72 atoms, of which 6 are left out, for moments that changed their sizes or directions. The k-meshes have 16 to 24 points. That leaves too few to fix the couplings, so there are no values. Spins that turn over or change size with their order don't follow a Heisenberg model.", "The remaining notes are on the crystal's structure and ground state.", "The crystal's relaxation began in space group C2/c with 18 atoms in the primitive cell, and didn't keep that symmetry."]}, "run_times": {"this_calculation": ["r²SCAN+U+rVV10 single point, 12 runs (spin-polarised): from 36 s (36 atoms, 24 k-points) to 2.9 min (72 atoms, 16 k-points) on 16 vCPUs, summing to 14 min."]}}